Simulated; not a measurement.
{"formula": "Zr5NiSb3", "space_group": "P6_3/mcm", "property": "phonon spectrum", "method": {"name": "harmonic phonons by finite displacements in r²SCAN", "program": "The DFT code for the forces and phonopy 4.13 for the interpolation, with our own scripts for the force constants and sums", "known_error": "In our tests on crystals that r²SCAN makes metals without moments, the entropy at 298 K was typically 2% from the measured one and at worst 13% too low (13 crystals), the highest optical frequency at Γ, without any longitudinal shift, typically 4% and at worst 14% (14), and the zone's boundary wasn't tested."}, "notes": ["The force constants are from frozen waves at 4 distinct wavevectors, on a superlattice that is at least 11 Å across.", "The electrons are smeared by 0.15 eV, which weakens any anomaly that comes from the Fermi surface.", "The sums over the modes are given whether or not the crystal survives to each temperature, and leave out anharmonicity, thermal expansion and the electrons' part.", "The k-points can move a metal's low modes far: in our tests a denser mesh raised one by half in one metal, and made a large imaginary one real in another.", "An instability that the Fermi surface causes between the calculated wavevectors could be missed, as could a weak one to a uniform strain.", "The Debye temperature is that of a Debye spectrum with the same mean frequency, and can lie far from the usual one, which rests on the sound waves.", "The dispersion's lines are in the reciprocal axes of the conventional cell, and run from Γ up to the wave that doubles the primitive cell. A point with * is interpolated, which is least sure for the lowest branches, and can make a real mode imaginary.", "The values leave out spin–orbit coupling."], "values": {"has_imaginary_modes": false, "highest_frequency_cm-1": 269, "optical_frequencies_at_gamma_cm-1": [79, 80, 80, 96, 96, 98, 98, 102, 102, 102, 116, 120, 126, 126, 128, 129, 131, 139, 140, 140, 140, 148, 148, 152, 152, 158, 158, 159, 167, 167, 168, 168, 168, 180, 180, 187, 187, 187, 187, 188, 192, 193, 193, 196, 201, 201, 202, 202, 202, 268, 269], "frequencies_at_zone_boundary_cm-1": {"M": [54, 60, 61, 63, 80, 82, 83, 89, 94, 96, 101, 102, 102, 104, 113, 115, 122, 126, 133, 135, 143, 146, 146, 148, 149, 149, 150, 152, 160, 162, 164, 164, 166, 167, 169, 169, 171, 174, 178, 180, 183, 184, 186, 186, 190, 193, 194, 197, 204, 206, 207, 212, 268, 269], "A": [75, 75, 75, 75, 93, 93, 104, 104, 111, 111, 111, 111, 111, 111, 120, 120, 120, 120, 130, 130, 130, 130, 133, 133, 144, 144, 144, 144, 160, 160, 174, 174, 174, 174, 179, 179, 179, 179, 185, 185, 194, 194, 194, 194, 194, 194, 199, 199, 199, 199, 207, 207, 216, 216], "L": [77, 77, 83, 83, 96, 96, 96, 96, 105, 105, 106, 106, 115, 115, 116, 116, 128, 128, 134, 134, 134, 134, 146, 146, 146, 146, 149, 149, 159, 159, 162, 162, 167, 167, 168, 168, 178, 178, 182, 182, 186, 186, 190, 190, 199, 199, 201, 201, 205, 205, 213, 213, 215, 215]}, "dispersion_cm-1": {"(ζ, 0, 0)": {"ζ = 0": [0, 0, 0, 79, 80, 80, 96, 96, 98, 98, 102, 102, 102, 116, 120, 126, 126, 128, 129, 131, 139, 140, 140, 140, 148, 148, 152, 152, 158, 158, 159, 167, 167, 168, 168, 168, 179, 179, 187, 187, 187, 187, 188, 192, 193, 193, 196, 201, 201, 202, 202, 202, 268, 269], "ζ = 1/4*": [30, 33, 59, 75, 76, 80, 88, 89, 90, 98, 99, 105, 109, 111, 114, 120, 121, 129, 131, 131, 139, 141, 145, 147, 149, 149, 152, 153, 159, 162, 165, 167, 167, 167, 168, 169, 171, 174, 177, 184, 185, 186, 189, 189, 192, 194, 195, 198, 200, 205, 206, 208, 268, 269], "ζ = 1/2": [54, 60, 61, 63, 80, 82, 83, 89, 94, 96, 101, 102, 102, 104, 113, 115, 122, 126, 133, 135, 143, 146, 146, 148, 149, 149, 150, 152, 160, 162, 164, 164, 166, 167, 169, 169, 171, 174, 178, 180, 183, 184, 186, 186, 190, 193, 194, 197, 204, 206, 207, 212, 268, 269]}, "(ζ, ζ, 0)": {"ζ = 0": [0, 0, 0, 79, 80, 80, 96, 96, 98, 98, 102, 102, 102, 116, 120, 126, 126, 128, 129, 131, 139, 140, 140, 140, 148, 148, 152, 152, 158, 158, 159, 167, 167, 168, 168, 168, 179, 179, 187, 187, 187, 187, 188, 192, 193, 193, 196, 201, 201, 202, 202, 202, 268, 269], "ζ = 1/3*": [61, 61, 62, 74, 77, 77, 82, 82, 83, 95, 100, 100, 113, 113, 121, 121, 121, 126, 133, 133, 134, 135, 148, 148, 151, 151, 152, 152, 159, 160, 160, 163, 166, 168, 168, 168, 172, 178, 178, 180, 182, 182, 189, 190, 191, 191, 194, 198, 198, 207, 207, 214, 269, 269], "ζ = 1/2": [54, 60, 61, 63, 80, 82, 83, 89, 94, 96, 101, 102, 102, 104, 113, 115, 122, 126, 133, 135, 143, 146, 146, 148, 149, 149, 150, 152, 160, 162, 164, 164, 166, 167, 169, 169, 171, 174, 178, 180, 183, 184, 186, 186, 190, 193, 194, 197, 204, 206, 207, 212, 268, 269]}, "(0, 0, ζ)": {"ζ = 0": [0, 0, 0, 79, 80, 80, 96, 96, 98, 98, 102, 102, 102, 116, 120, 126, 126, 128, 129, 131, 139, 140, 140, 140, 148, 148, 152, 152, 158, 158, 159, 167, 167, 168, 168, 168, 179, 179, 187, 187, 187, 187, 188, 192, 193, 193, 196, 201, 201, 202, 202, 202, 268, 269], "ζ = 1/4*": [40, 40, 77, 84, 92, 92, 98, 98, 98, 98, 105, 107, 109, 114, 114, 117, 122, 123, 123, 133, 133, 141, 141, 146, 146, 146, 156, 156, 157, 159, 160, 163, 168, 168, 171, 171, 181, 181, 186, 186, 188, 189, 189, 192, 192, 193, 195, 200, 200, 201, 201, 201, 251, 253], "ζ = 1/2": [75, 75, 75, 75, 93, 93, 104, 104, 111, 111, 111, 111, 111, 111, 120, 120, 120, 120, 130, 130, 130, 130, 133, 133, 144, 144, 144, 144, 160, 160, 174, 174, 174, 174, 179, 179, 179, 179, 185, 185, 194, 194, 194, 194, 194, 194, 199, 199, 199, 199, 207, 207, 216, 216]}}, "density_of_states": {"bin_width_cm-1": 20, "percent_of_modes": [0, 0, 1, 5, 11, 12, 11, 14, 18, 16, 8, 1, 1, 1]}, "mean_frequency_cm-1": 149, "mean_frequency_by_element_cm-1": {"Zr": 157, "Ni": 145, "Sb": 137}, "debye_temperature_of_the_mean_frequency_K": 286, "widest_gap_cm-1": 0, "zero_point_energy_meV_per_atom": 27.7, "vibrational_free_energy_meV_per_atom": {"50 K": 27, "100 K": 24, "200 K": 4, "298 K": -28, "600 K": -167, "1000 K": -411}, "vibrational_entropy_J_per_K_mol_atoms": {"50 K": 3.1, "100 K": 11.7, "200 K": 25.8, "298 K": 35.1, "600 K": 52.1, "1000 K": 64.7}, "isochoric_heat_capacity_J_per_K_mol_atoms": {"50 K": 7.6, "100 K": 17.1, "200 K": 22.5, "298 K": 23.8, "600 K": 24.7, "1000 K": 24.8}, "isochoric_specific_heat_at_298_K_J_per_g_K": 0.243, "mean_on_site_force_constant_N_per_m": {"Zr": 144, "Ni": 77, "Sb": 150}, "rms_displacement_along_one_axis_at_298_K_Å": {"Zr": 0.071, "Ni": 0.089, "Sb": 0.07}, "rms_displacement_along_one_axis_at_0_K_Å": {"Zr": 0.036, "Ni": 0.046, "Sb": 0.034}, "rms_displacement_by_axis_at_298_K_Å": {"Zr": {"c": 0.07, "perpendicular to c": 0.071}, "Ni": {"c": 0.099, "perpendicular to c": 0.084}, "Sb": {"c": 0.075, "perpendicular to c": 0.068}}}, "structure": {"cell": {"a": 8.613, "c": 5.785}, "sites": [["Zr", "4d", "1/3", "2/3", 0], ["Zr", "6g", 0.2553, 0, 0.25], ["Ni", "2b", 0, 0, 0], ["Sb", "6g", 0.6115, 0, 0.25]], "relaxed_in": "r²SCAN", "starting_structure": "a calculated one from the Materials Project"}, "ground_state": {"method": "r²SCAN", "program": "dft", "energy_above_hull_meV_per_atom": 0, "magnetic_order": "none"}, "notes_on_the_results": {"notes": ["The zone's boundary is listed only where a wave doubles the cell. The softest mode there has 54% of its kinetic energy on Sb and 46% on Zr, and moves the atoms mostly along c. Sb moves furthest.", "The spectrum has no gap wider than 6 cm⁻¹."]}, "run_times": {"this_property": ["r²SCAN single point (18 atoms, 288 k-points): 38 s on 4 vCPUs (AMD EPYC).", "r²SCAN single point, 29 runs: from 72 s (18 atoms, 288 k-points) to 3.1 min (36 atoms, 144 k-points) on 16 vCPUs (AMD EPYC), summing to 65 min.", "phonopy, phonon spectrum and thermal properties from given force constants (18 atoms): 2 s on 4 vCPUs (AMD EPYC).", "phonopy, phonon density of states from given force constants (18 atoms): 2 s on 4 vCPUs (AMD EPYC).", "phonopy, phonon dispersion from given force constants (18 atoms): 2 s on 4 vCPUs (AMD EPYC).", "Together these used 17 vCPU-hours."]}}